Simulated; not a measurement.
{"material": "Pm-3m BaNbO₃(100) on P4/nmm TaMoN(001)", "family": "joints between two conductors", "design": {"substrate": "TaMoN", "film": "BaNbO3", "fit": 1}, "method": "One abrupt interface between two stoichiometric slabs in vacuum, at 0 K, with the film strained to the substrate. Indices are on the axes of each space group's standard setting. Each crystal was relaxed beforehand in r²SCAN+rVV10 in VASP. The learned potential PET-MAD ranked its faces and endings, and with D3 chose the arrangement, and but for magnetic metals and some other magnets set the film's thinning and inner displacements and each slab's far face, which DFT holds as they are. r²SCAN+rVV10 in our DFT code (PAW, 480 eV, dipole correction) relaxed up to 6 Å on each side of the interface, and the same atoms of each slab alone, for up to three pairs of endings. The values are those of the pair with the highest work of separation less the cost of its two cuts, which is the potential's less what the bare slabs gain in DFT.", "check_against_measurements": {"summary": "The works were compared with published values for 30 pairs. The 6 pairs of solid elements, whose values rest on estimated surface energies, were 0.27 J/m² off (root mean square), but the 24 of a metal on a carbide, nitride or boride, mostly measured as liquid drops and then raised by 28% (the median by which the solid metals' calculated surface energies exceed their liquids' measured surface tensions), were 1.3 J/m² too high on average, and their differences hardly beat predicting none (1.15 against 1.26 J/m²). The work functions of 41 faces, nearly all of elements, were 0.31 eV off, and 0.11 eV too low on average. Works between other compounds, and the distance, are unchecked. About a fifth of the library was added after this comparison: most of its magnets, ordered alloys and semimetals, every crystal of over 24 atoms, and those with Pr, Nd or a noble gas.", "properties": {"work of separation": {"bar": "missed, with an error in a change of 1.18 J/m², against a bar of 0.45 and 1.44 for predicting no change", "least_change_taken_as_resolved": "1.45 J/m²"}, "contact potential": {"bar": "missed, with an error in a change of 0.41 eV, against a bar of 0.30 and 0.82 for predicting no change", "least_change_taken_as_resolved": "0.45 eV"}}}, "warnings": ["BaNbO₃ is taken to have no magnetic order, and so has no spin here, whether or not r²SCAN would give it a moment.", "Nothing tests how far the two crystals would react in time, or whether this interface could be grown. Other faces, endings or oxygen contents can give very different values."], "caution": "Some of these results are doubtful; see the notes after them.", "substrate": {"formula": "TaMoN", "space_group": "P4/nmm", "lattice_lengths_A": [3.072, 3.072, 7.81], "face": "(001)", "cells_in_the_ending": 1, "outer_planes_before_relaxing": "N, Ta at 0.3 Å, Mo at 2.2 Å", "on_the_relaxed_bare_face": "each element's outermost atom lies at a depth of 0.0 Å for N, 0.4 Å for Ta and 2.2 Å for Mo", "bare_work_function_eV": 2.76}, "film": {"formula": "BaNbO3", "space_group": "Pm-3m", "lattice_lengths_A": [4.087, 4.087, 4.087], "face": "(100)", "cells_in_the_ending": 1, "outer_planes_before_relaxing": "NbO₂, BaO at 2.0 Å", "on_the_relaxed_bare_face": "each element's outermost atom lies at a depth of 0.0 Å for O, 0.1 Å for Nb and 1.9 Å for Ba", "note": "The lattice lengths are the unstrained crystal's, and the bare levels the strained film's.", "bare_work_function_eV": 2.45}, "fit": "5 cells of BaNbO₃(100) on 9 of TaMoN(001), with [02-1] along [100], in 84.9 Å² and 183 atoms; the film is strained by +0.8% and +0.8% in the plane and −0.3% along its normal", "values": {"work_of_separation_J_per_m2": 1.57, "shortest_distance_across_A": 2.12, "contact_potential_eV": -0.31}, "standard_errors": {}, "definitions": {"work_of_separation_J_per_m2": "The energy to part the interface into two relaxed slabs, with the film still strained.", "shortest_distance_across_A": "The shortest distance between an atom of the substrate and one of the film.", "contact_potential_eV": "The film's work function less the substrate's, on the bare faces that join."}, "search": ["the learned potential PET-MAD, with D3's dispersion, relaxed 32 placings of 2 pairs of endings, and has a work of separation of 1.49 J/m² for this one", "TaMoN ends, before relaxing and in one cell of its face, in N, Ta at 0.3 Å, Mo at 2.2 Å", "BaNbO₃ ends, before relaxing and in one cell of its face, in NbO₂, BaO at 2.0 Å"], "other_endings": ["in the same DFT with BaNbO₃ ending in BaO, NbO₂ at 2.0 Å, which ranks 0.73 J/m² behind: contact potential −0.54 eV and work of separation 0.82 J/m², with a bare work function of 2.22 eV for BaNbO₃ and Ba–N nearest across (its joined cell's furthest atom, of O, moved 0.14 Å)"], "bonding": "shortest distance across 2.12 Å (Nb–N, the film's atom first); contacts within 1.17 times their covalent radii and 0.7 Å of both atoms' shortest: Nb–N 5.9 per nm² at 2.12–2.42 Å, O–Ta 7.1 per nm² at 2.24–2.34 Å, Nb–Ta 4.7 per nm² at 2.76–2.88 Å", "structure": {"cell_A": [[9.216, 0.0, 0.0], [0.0, 9.216, 0.0], [0.0, 0.0, 40.32]], "symbols": "N Ta Mo Mo Ta N N Ta Mo Mo Ta N N Ta Mo Mo Ta N N Ta Mo Mo Ta N N Ta Mo Mo Ta N N Ta Mo Mo Ta N N Ta Mo Mo Ta N N Ta Mo Mo Ta N N Ta Mo Mo Ta N N Ta Mo Mo Ta N N Ta Mo Mo Ta N N Ta Mo Mo Ta N N Ta Mo Mo Ta N N Ta Mo Mo Ta N N Ta Mo Mo Ta N N Ta Mo Mo Ta N N Ta Mo Mo Ta N N Ta Mo Mo Ta N Ba O Nb O O Ba O Nb O O Ba O Nb O O Ba O Nb O O Ba O Nb O O Ba O Nb O O Ba O Nb O O Ba O Nb O O Ba O Nb O O Ba O Nb O O Ba O Nb O O Ba O Nb O O Ba O Nb O O Ba O Nb O O Ba O Nb O O", "substrate_atoms": 108, "positions_from_the_learned_potential_A": [[9.21, 1.53, 7.14], [1.53, 9.21, 7.5], [9.21, 1.53, 9.33], [1.53, 9.21, 10.82], [0.0, 1.54, 12.65], [1.54, 0.0, 12.99], [0.0, 1.54, 14.91], [1.54, 0.0, 15.25], [9.21, 1.53, 17.08], [1.5, 0.0, 18.54], [0.07, 1.53, 20.53], [1.54, 9.18, 20.69], [9.21, 4.6, 7.14], [1.53, 3.07, 7.5], [9.21, 4.6, 9.33], [1.53, 3.07, 10.82], [0.0, 4.61, 12.65], [1.54, 3.07, 12.99], [0.0, 4.61, 14.91], [1.54, 3.07, 15.25], [9.21, 4.6, 17.08], [1.54, 3.05, 18.58], [9.18, 4.55, 20.39], [1.57, 3.06, 20.78], [9.21, 7.67, 7.14], [1.53, 6.14, 7.5], [9.21, 7.68, 9.33], [1.53, 6.14, 10.82], [0.0, 7.68, 12.65], [1.54, 6.14, 12.99], [0.0, 7.68, 14.91], [1.54, 6.14, 15.25], [9.2, 7.68, 17.08], [1.51, 6.14, 18.59], [9.2, 7.61, 20.55], [1.52, 6.1, 20.79], [3.07, 1.53, 7.14], [4.61, 9.21, 7.5], [3.07, 1.53, 9.33], [4.6, 9.21, 10.82], [3.07, 1.54, 12.65], [4.61, 0.0, 12.99], [3.07, 1.54, 14.91], [4.61, 0.0, 15.25], [3.07, 1.54, 17.08], [4.63, 9.21, 18.54], [3.12, 1.51, 20.4], [4.61, 0.04, 20.68], [3.07, 4.6, 7.14], [4.61, 3.07, 7.5], [3.07, 4.6, 9.33], [4.6, 3.07, 10.82], [3.07, 4.61, 12.65], [4.61, 3.07, 12.99], [3.07, 4.61, 14.91], [4.61, 3.07, 15.25], [3.07, 4.61, 17.1], [4.63, 3.08, 18.59], [3.07, 4.61, 20.4], [4.62, 3.11, 20.79], [3.07, 7.67, 7.14], [4.61, 6.14, 7.5], [3.07, 7.68, 9.33], [4.6, 6.14, 10.82], [3.07, 7.68, 12.65], [4.61, 6.14, 12.99], [3.07, 7.68, 14.91], [4.61, 6.14, 15.25], [3.06, 7.68, 17.09], [4.59, 6.17, 18.6], [3.02, 7.72, 20.39], [4.56, 6.17, 20.8], [6.14, 1.53, 7.14], [7.68, 9.21, 7.5], [6.14, 1.53, 9.33], [7.67, 9.21, 10.82], [6.14, 1.54, 12.65], [7.68, 0.0, 12.99], [6.14, 1.54, 14.91], [7.68, 0.0, 15.25], [6.15, 1.53, 17.08], [7.68, 9.22, 18.64], [6.16, 1.61, 20.53], [7.68, 0.01, 20.74], [6.14, 4.6, 7.14], [7.68, 3.07, 7.5], [6.14, 4.6, 9.33], [7.67, 3.07, 10.82], [6.14, 4.61, 12.65], [7.68, 3.07, 12.99], [6.14, 4.61, 14.91], [7.68, 3.07, 15.25], [6.13, 4.61, 17.09], [7.67, 3.04, 18.54], [6.18, 4.65, 20.4], [7.72, 3.07, 20.68], [6.14, 7.67, 7.14], [7.68, 6.14, 7.5], [6.14, 7.68, 9.33], [7.67, 6.14, 10.82], [6.14, 7.68, 12.65], [7.68, 6.14, 12.99], [6.14, 7.68, 14.91], [7.68, 6.14, 15.25], [6.14, 7.69, 17.08], [7.68, 6.17, 18.54], [6.08, 7.69, 20.54], [7.64, 6.14, 20.68], [1.29, 8.29, 33.08], [0.36, 5.51, 33.18], [0.36, 5.52, 31.18], [2.2, 6.44, 31.18], [8.65, 7.36, 31.18], [1.28, 8.28, 29.1], [0.36, 5.52, 29.14], [0.35, 5.53, 27.09], [2.2, 6.45, 27.12], [8.64, 7.37, 27.11], [1.31, 8.32, 24.95], [0.3, 5.57, 25.13], [0.46, 5.57, 23.05], [2.26, 6.38, 23.35], [8.9, 7.52, 22.81], [3.13, 4.6, 33.08], [2.2, 1.83, 33.18], [2.2, 1.83, 31.18], [4.05, 2.75, 31.18], [1.28, 3.68, 31.18], [3.12, 4.59, 29.1], [2.2, 1.83, 29.14], [2.19, 1.81, 27.08], [4.05, 2.74, 27.1], [1.27, 3.67, 27.11], [3.11, 4.61, 25.15], [2.15, 1.74, 25.09], [2.12, 2.01, 23.05], [3.95, 2.81, 23.34], [1.34, 3.76, 23.32], [6.82, 6.44, 33.08], [5.89, 3.67, 33.18], [5.89, 3.68, 31.18], [7.73, 4.6, 31.18], [4.97, 5.52, 31.18], [6.81, 6.44, 29.1], [5.89, 3.67, 29.14], [5.91, 3.66, 27.08], [7.73, 4.6, 27.13], [4.98, 5.52, 27.12], [6.84, 6.42, 24.96], [5.98, 3.63, 25.09], [5.69, 3.63, 23.06], [7.85, 4.68, 23.2], [4.91, 5.45, 23.37], [8.66, 2.76, 33.08], [7.73, 9.2, 33.18], [7.73, 9.21, 31.18], [0.36, 0.91, 31.18], [6.81, 1.83, 31.18], [8.65, 2.75, 29.1], [7.73, 9.2, 29.14], [7.73, 9.21, 27.05], [0.35, 0.9, 27.1], [6.82, 1.83, 27.1], [8.61, 2.8, 24.95], [7.72, 9.21, 24.94], [7.71, 0.01, 22.87], [0.21, 1.18, 22.83], [6.54, 1.73, 22.84], [4.97, 0.91, 33.08], [4.04, 7.36, 33.18], [4.05, 7.36, 31.18], [5.89, 8.28, 31.18], [3.12, 9.2, 31.18], [4.97, 0.91, 29.1], [4.05, 7.36, 29.14], [4.06, 7.37, 27.09], [5.9, 8.3, 27.11], [3.12, 9.2, 27.13], [4.93, 0.87, 24.97], [4.1, 7.42, 25.13], [4.07, 7.26, 23.05], [6.01, 8.03, 22.82], [3.18, 9.08, 23.21]], "relaxed_positions_A": [[9.21, 1.53, 7.14], [1.53, 9.21, 7.5], [9.21, 1.53, 9.33], [1.53, 9.21, 10.82], [0.0, 1.54, 12.65], [1.54, 0.0, 12.99], [0.0, 1.54, 14.91], [1.54, 0.0, 15.25], [9.23, 1.54, 17.08], [1.52, 0.0, 18.52], [0.05, 1.53, 20.5], [1.49, 9.15, 20.66], [9.21, 4.6, 7.14], [1.53, 3.07, 7.5], [9.21, 4.6, 9.33], [1.53, 3.07, 10.82], [0.0, 4.61, 12.65], [1.54, 3.07, 12.99], [0.0, 4.61, 14.91], [1.54, 3.07, 15.25], [9.23, 4.6, 17.09], [1.58, 3.05, 18.64], [9.19, 4.56, 20.41], [1.62, 3.04, 20.84], [9.21, 7.67, 7.14], [1.53, 6.14, 7.5], [9.21, 7.68, 9.33], [1.53, 6.14, 10.82], [0.0, 7.68, 12.65], [1.54, 6.14, 12.99], [0.0, 7.68, 14.91], [1.54, 6.14, 15.25], [9.22, 7.67, 17.08], [1.53, 6.12, 18.59], [9.22, 7.67, 20.45], [1.5, 6.1, 20.79], [3.07, 1.53, 7.14], [4.61, 9.21, 7.5], [3.07, 1.53, 9.33], [4.6, 9.21, 10.82], [3.07, 1.54, 12.65], [4.61, 0.0, 12.99], [3.07, 1.54, 14.91], [4.61, 0.0, 15.25], [3.09, 1.55, 17.09], [4.63, 9.23, 18.55], [3.08, 1.34, 20.53], [4.66, -0.0, 20.66], [3.07, 4.6, 7.14], [4.61, 3.07, 7.5], [3.07, 4.6, 9.33], [4.6, 3.07, 10.82], [3.07, 4.61, 12.65], [4.61, 3.07, 12.99], [3.07, 4.61, 14.91], [4.61, 3.07, 15.25], [3.08, 4.6, 17.1], [4.63, 3.08, 18.66], [3.12, 4.62, 20.43], [4.61, 3.11, 20.85], [3.07, 7.67, 7.14], [4.61, 6.14, 7.5], [3.07, 7.68, 9.33], [4.6, 6.14, 10.82], [3.07, 7.68, 12.65], [4.61, 6.14, 12.99], [3.07, 7.68, 14.91], [4.61, 6.14, 15.25], [3.08, 7.67, 17.09], [4.62, 6.15, 18.6], [3.01, 7.7, 20.39], [4.61, 6.16, 20.78], [6.14, 1.53, 7.14], [7.68, 9.21, 7.5], [6.14, 1.53, 9.33], [7.67, 9.21, 10.82], [6.14, 1.54, 12.65], [7.68, 0.0, 12.99], [6.14, 1.54, 14.91], [7.68, 0.0, 15.25], [6.15, 1.54, 17.09], [7.68, 9.21, 18.61], [6.16, 1.64, 20.52], [7.65, 0.01, 20.7], [6.14, 4.6, 7.14], [7.68, 3.07, 7.5], [6.14, 4.6, 9.33], [7.67, 3.07, 10.82], [6.14, 4.61, 12.65], [7.68, 3.07, 12.99], [6.14, 4.61, 14.91], [7.68, 3.07, 15.25], [6.14, 4.61, 17.09], [7.69, 3.05, 18.54], [6.32, 4.64, 20.55], [7.76, 3.04, 20.68], [6.14, 7.67, 7.14], [7.68, 6.14, 7.5], [6.14, 7.68, 9.33], [7.67, 6.14, 10.82], [6.14, 7.68, 12.65], [7.68, 6.14, 12.99], [6.14, 7.68, 14.91], [7.68, 6.14, 15.25], [6.14, 7.68, 17.08], [7.68, 6.16, 18.55], [6.08, 7.68, 20.48], [7.71, 6.21, 20.66], [1.01, 8.43, 32.95], [0.08, 5.65, 33.06], [0.08, 5.66, 31.06], [1.93, 6.58, 31.05], [8.38, 7.5, 31.05], [1.01, 8.42, 28.97], [0.08, 5.66, 29.01], [0.06, 5.68, 26.96], [1.92, 6.62, 26.97], [8.38, 7.51, 27.0], [1.1, 8.46, 24.88], [-0.05, 5.78, 24.93], [0.42, 5.83, 22.88], [2.15, 6.6, 23.29], [8.82, 7.69, 22.72], [2.85, 4.74, 32.95], [1.92, 1.97, 33.06], [1.93, 1.97, 31.06], [3.77, 2.89, 31.05], [1.01, 3.81, 31.05], [2.85, 4.73, 28.97], [1.93, 1.97, 29.01], [1.89, 1.96, 26.99], [3.76, 2.87, 26.98], [0.97, 3.82, 26.98], [2.83, 4.77, 25.13], [1.78, 1.88, 24.96], [1.84, 2.2, 22.98], [3.56, 3.06, 23.34], [0.98, 3.99, 23.32], [6.54, 6.58, 32.95], [5.61, 3.81, 33.06], [5.61, 3.82, 31.06], [7.46, 4.74, 31.05], [4.69, 5.66, 31.05], [6.53, 6.58, 28.97], [5.61, 3.81, 29.01], [5.62, 3.77, 26.98], [7.45, 4.72, 27.0], [4.71, 5.66, 26.97], [6.58, 6.46, 24.9], [5.7, 3.66, 24.97], [5.4, 3.59, 22.95], [7.05, 4.64, 22.73], [4.58, 5.44, 23.28], [8.38, 2.9, 32.95], [7.45, 9.34, 33.06], [7.46, 9.35, 31.06], [0.08, 1.05, 31.05], [6.53, 1.97, 31.05], [8.38, 2.89, 28.97], [7.46, 9.34, 29.01], [7.47, 9.34, 26.96], [0.07, 1.04, 27.01], [6.54, 1.94, 27.0], [8.32, 2.95, 24.87], [7.5, 9.31, 24.84], [7.54, 0.07, 22.81], [-0.03, 1.32, 22.73], [6.27, 1.71, 22.76], [4.7, 1.05, 32.95], [3.77, 7.5, 33.06], [3.77, 7.5, 31.06], [5.61, 8.42, 31.05], [2.85, 9.34, 31.05], [4.69, 1.05, 28.97], [3.77, 7.5, 29.01], [3.8, 7.52, 26.96], [5.63, 8.42, 26.99], [2.85, 9.35, 27.0], [4.63, 1.01, 24.91], [3.89, 7.65, 24.93], [4.06, 7.21, 22.9], [5.96, 7.99, 22.73], [2.95, 9.81, 22.74]], "largest_force_eV_per_A": 0.057}, "notes_on_the_results": {"warnings": ["The crystals have begun to react or mix, and the values include that. These atoms have lost at least half of their shortest bonds to their own crystal, and are bonded to the other: 2 O of BaNbO₃ (from Nb to Ta)."]}, "run_times": ["structure search with the learned potential PET-MAD and D3 (183 atoms): 576 s on 16 vCPUs (AMD EPYC).", "r²SCAN+rVV10 relaxation of a slab in our DFT code, 5 runs (75 to 183 atoms): 208 to 5,276 s each on 16 vCPUs (Intel Xeon).", "r²SCAN+rVV10 single point of a slab in our DFT code (183 atoms): 934 s on 60 vCPUs (AMD EPYC).", "r²SCAN+rVV10 relaxation of a slab in our DFT code, 2 runs (108 to 183 atoms): 271 to 545 s each on 16 vCPUs (Intel Xeon).", "r²SCAN+rVV10 single point of a slab in our DFT code (108 atoms): 137 s on 16 vCPUs (Intel Xeon).", "r²SCAN+rVV10 single point of a slab in our DFT code, 2 runs (75 atoms): 273 to 397 s each on 16 vCPUs (Intel Xeon).", "r²SCAN+rVV10 single point of a slab in our DFT code (183 atoms): 196 s on 60 vCPUs (AMD EPYC)."]}